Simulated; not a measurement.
{"formula": "Ba2B6O9(OH)4", "space_group": "P2_1", "property": "an insulator's gap by self-consistent GW, the same whatever the starting functional", "method": {"name": "QSGW, starting from the crystal as relaxed in r²SCAN", "program": "VASP 6.6.1; our DFT code", "as_run": ["QSGW, by VASP on top of our DFT code's G₀W₀, on the structure that r²SCAN relaxed in our DFT code, without spin–orbit coupling or phonons. Starting from HSE06, the levels and orbitals are iterated in both G and the screening."], "by_quantity": ["band gap, least direct gap: QSGW"], "in_general": "Quasiparticle self-consistent GW iterates the levels and orbitals until they reproduce themselves, so it doesn't depend on the starting functional. Its screening lacks the attraction between electrons and holes and is too weak, so its gaps were 0.55 eV wider than measured ones on average over 154 crystals (Großmann and colleagues, 2025). Spin–orbit coupling and phonons, which both narrow gaps, are left out. Our DFT code calculates the first step and VASP the further cycles. Our own scripts extrapolate the first step in plane waves and k-points, add the cycles' change, corrected for their coarse mesh, and interpolate onto denser bands."}, "notes": ["QSGW, by VASP on top of our DFT code's G₀W₀, on the structure that r²SCAN relaxed in our DFT code, without spin–orbit coupling or phonons. Starting from HSE06, the levels and orbitals are iterated in both G and the screening."], "caution": "Some of these results are doubtful; see the notes after them.", "structure": {"cell": {"a": 6.837, "b": 8.721, "c": 8.474, "beta": 100.68}, "sites": [["Ba", "2a", 0.1952, 0, 0.2822], ["Ba", "2a", 0.2458, 0.1397, 0.7638], ["H", "2a", 0.184, 0.8017, 0.6051], ["H", "2a", 0.3228, 0.5477, 0.7381], ["H", "2a", 0.3789, 0.8387, 0.0062], ["H", "2a", 0.4416, 0.2692, 0.2095], ["B", "2a", 0.0721, 0.3544, 0.0574], ["B", "2a", 0.0955, 0.3638, 0.3667], ["B", "2a", 0.1403, 0.6344, 0.0527], ["B", "2a", 0.355, 0.5699, 0.4089], ["B", "2a", 0.367, 0.463, 0.9636], ["B", "2a", 0.4577, 0.2935, 0.4526], ["O", "2a", 0.0083, 0.5158, 0.0344], ["O", "2a", 0.0375, 0.2944, 0.2075], ["O", "2a", 0.063, 0.7747, 0.0794], ["O", "2a", 0.0823, 0.8736, 0.5573], ["O", "2a", 0.162, 0.5273, 0.3614], ["O", "2a", 0.2507, 0.2705, 0.4657], ["O", "2a", 0.2669, 0.465, 0.7924], ["O", "2a", 0.2802, 0.337, 0.039], ["O", "2a", 0.3351, 0.6137, 0.0411], ["O", "2a", 0.4087, 0.7232, 0.4078], ["O", "2a", 0.4171, 0.9459, 0.0173], ["O", "2a", 0.4879, 0.721, 0.6908], ["O", "2a", 0.4973, 0.962, 0.5481]], "relaxed_in": "r²SCAN", "starting_structure": "a measured one from the Crystallography Open Database"}, "values": {"band_gap_by_QSGW_in_eV": 10.28, "least_direct_gap_by_QSGW_in_eV": 10.28}, "notes_on_the_results": {"notes": ["Band gap by QSGW: 10.28 eV, direct, at Γ. Other k-points, in another valley or along a flat band, lie so near an edge in energy that whether the gap is direct is too close to tell. Taken at face value, the valence band is 0.01 eV lower at the zone-boundary point k = (0, 0, 0.5) than at Γ. Here k is in the reciprocal axes of the conventional cell.", "Between the two edge states HSE06 gives a gap of 7.23 eV, one step of GW from it gives 9.12 and QSGW gives 10.28."], "on_the_method": {"caveats": ["The numerical error is about ±0.15 eV, its largest part from the first step's extrapolations."], "uncertainty_of_the_calculation": {"band gap": "0.15 eV"}}}, "run_times": {"this_calculation": ["Our DFT code, G₀W₀@HSE06 quasiparticle energies with their ground state (50 atoms, 8 k-points, 1,247 bands, 100 eV screening cutoff): 94 s on 16 vCPUs (AMD EPYC).", "Our DFT code, G₀W₀@HSE06 quasiparticle energies with their ground state (50 atoms, 16 k-points, 1,247 bands, 100 eV screening cutoff): 3.4 min on 60 vCPUs (AMD EPYC).", "Our DFT code, G₀W₀@r²SCAN quasiparticle energies with their ground state, 2 runs (50 atoms, 2 k-points): 1.7 min (1,247 bands, 100 eV screening cutoff) and 4.0 min (1,333 bands, 105 eV screening cutoff) on 4 vCPUs (Intel Xeon).", "Our DFT code, G₀W₀@r²SCAN quasiparticle energies with their ground state (50 atoms, 2 k-points, 2,510 bands, 165 eV screening cutoff): 52 s on 16 vCPUs (AMD EPYC).", "Our DFT code, G₀W₀@r²SCAN quasiparticle energies with their ground state (50 atoms, 2 k-points, 4,847 bands, 260 eV screening cutoff): 3.1 min on 60 vCPUs (Intel Xeon).", "Our DFT code, r²SCAN single point with band energies, 2 runs (50 atoms, 24 k-points): 17 s (bands at 4 k-points) and 19 s (bands at 1 k-point) on 16 vCPUs."]}}